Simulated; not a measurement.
{"material": "amorphous Hf₆₁Lu₂₉Si₁₀ oxide", "family": "amorphous high-κ oxides", "design": {"base": "Hf", "second": "Si", "second_percent": 10, "third": "Lu", "third_percent": 29, "fourth": null, "fourth_percent": 0, "nitrogen": 0}, "nominal_atomic_percent": {"Hf": 21.37, "Lu": 10.16, "O": 64.97, "Si": 3.5}, "method": "One cell of this glass, which learned potentials quenched from the melt and DFT then relaxed. One cell's values scatter about the glass's. Springs kept the hot anions from pairing. So fast a quench leaves more disorder than a real glass has, and the composition may really crystallise or unmix. VASP then calculated the cells in r²SCAN+rVV10 at one k-point, without spin. A cell counts as relaxed if no force is over 0.15 eV/Å. A learned potential proposes how the ions follow a strain or a field, and directions in which it slides are pinned. That can leave one cell's modulus a fifth too high. The moduli are Voigt's averages, an upper bound. Neighbours are counted within 1.32 times the cation's usual distance to its three nearest anions, and their means are over the cations. The mean bond length averages each kind of bond's median. The formation energy is from the elements' crystals and molecules, whose runs had their own cutoff and k-meshes, with no correction. The electrons' responses are plain r²SCAN's. The spectrum is of independent electrons on a finer mesh, with the empty bands raised by HSE06's shift. Tauc's line is fitted where α is 30,000 to 200,000 per cm, and no gap is given where it ends well below the cells' lowest transitions. The index is at 633 nm, from ε∞ in a finite field, with that spectrum's dispersion.", "check_against_measurements": {"summary": "Against measurements on dense films and bulk glasses of oxides and oxynitrides, this method's mean error, and its root-mean-square error in a change, were: density 1% low and 5% (45 cases); Young's modulus 18% low and 21% (29 cases); index 1% high and 3% (34 cases); dielectric constant κ 3% low and 37% (76 cases); Tauc gap 13% low and 23% (31 cases, and 1 with no value). Over amorphous materials of all sorts, they were 1% high and 2% for 50 bond lengths, and 1% high and 13% for 53 coordination numbers. No formation energy or thermal conductivity was compared.", "properties": {"density": {"bar": "met", "least_change_taken_as_resolved": "12%"}, "Young's modulus": {"bar": "missed, with an error in a change of 21% (23% among films), against a bar of 11% and 64% for predicting no change", "least_change_taken_as_resolved": "26%"}, "refractive index": {"bar": "missed, with an error in a change of 4.1% among films, against a bar of 3.5% and 19% for predicting no change", "least_change_taken_as_resolved": "7%"}, "dielectric constant κ": {"bar": "missed, with an error in a change of 37% (45% among films), against a bar of 15% and 90% for predicting no change", "least_change_taken_as_resolved": "57%"}, "Tauc gap": {"bar": "missed, with an error in a change of 23%, against a bar of 9% and 39% for predicting no change", "least_change_taken_as_resolved": "26%"}, "mean bond length": {"bar": "missed, with an error in a change of 2.7% among films, against a bar of 2% and 22% for predicting no change", "least_change_taken_as_resolved": "4%"}, "mean coordination number": {"bar": "missed, with an error in a change of 13% (15% among films), against a bar of 10% and 69% for predicting no change", "least_change_taken_as_resolved": "17%"}}}, "atoms_in_the_cell": {"Hf": 21, "Lu": 10, "O": 65, "Si": 4}, "density_g_per_cm3": 8.321, "youngs_modulus_gpa": 127.008, "mean_coordination": 5.857, "mean_bond_length_angstrom": 2.103, "formation_energy_ev_per_atom": -3.641, "static_dielectric_constant": 13.247, "refractive_index": 1.96, "tauc_gap_ev": 5.712, "bulk_modulus_gpa": 112.716, "shear_modulus_gpa": 48.395, "electronic_dielectric_constant": 3.743, "hse06_gap_between_levels_at_gamma_ev": 5.46, "failures": [], "structure_from_the_learned_potential": {"cubic_cell_side_angstrom": 11.021, "positions_angstrom": {"Hf": [[4.262, 6.936, 6.545], [7.901, 3.3, 2.861], [0.017, 4.463, 2.463], [6.503, 9.148, 7.747], [0.165, 2.531, 8.417], [0.56, 10.786, 10.213], [1.731, 3.874, 5.806], [9.971, 8.182, 9.756], [0.67, 9.138, 4.485], [5.938, 5.859, 9.522], [6.632, 4.375, 6.015], [8.303, 6.637, 1.229], [4.242, 2.97, 3.633], [0.89, 6.914, 7.345], [3.221, 7.72, 9.663], [9.601, 1.888, 0.667], [2.152, 10.063, 7.3], [9.416, 2.651, 5.634], [5.698, 0.139, 2.578], [4.869, 1.409, 6.356], [5.145, 2.86, 0.514]], "Lu": [[2.31, 4.575, 9.957], [9.921, 10.581, 7.271], [3.962, 0.315, 9.87], [7.726, 2.934, 8.73], [2.091, 9.342, 1.407], [8.826, 10.027, 2.302], [2.074, 2.308, 1.043], [7.691, 10.324, 10.413], [9.233, 6.993, 4.373], [6.069, 6.418, 3.539]], "O": [[6.128, 3.822, 10.118], [0.576, 8.844, 10.926], [1.595, 6.503, 9.302], [0.915, 10.794, 3.247], [0.867, 0.526, 8.272], [3.642, 0.413, 7.548], [10.099, 6.424, 8.191], [4.291, 9.704, 2.979], [3.801, 3.651, 1.741], [9.586, 6.248, 10.584], [0.54, 1.95, 4.971], [7.162, 10.408, 3.907], [3.47, 2.821, 5.625], [1.873, 3.493, 8.176], [3.495, 2.524, 10.353], [2.74, 8.025, 7.448], [5.4, 5.48, 7.287], [1.437, 4.428, 3.924], [8.885, 8.568, 0.509], [10.928, 3.716, 6.644], [0.576, 10.334, 6.031], [9.626, 3.837, 3.958], [6.69, 6.695, 0.063], [0.316, 1.898, 10.428], [7.702, 7.664, 2.872], [9.887, 8.959, 3.785], [8.216, 9.398, 6.359], [8.481, 1.415, 2.295], [1.204, 4.294, 0.78], [2.362, 5.715, 6.431], [5.97, 2.43, 2.409], [9.869, 3.86, 9.34], [7.798, 5.26, 8.868], [8.934, 0.611, 5.408], [4.997, 1.178, 4.341], [0.268, 8.766, 8.083], [4.21, 7.304, 4.396], [4.0, 5.772, 10.084], [2.574, 9.781, 9.307], [7.146, 5.095, 2.228], [7.978, 8.517, 8.944], [9.322, 3.785, 1.342], [9.709, 10.277, 9.423], [10.025, 6.21, 2.54], [0.122, 7.393, 5.515], [5.616, 8.293, 6.215], [6.928, 10.25, 1.342], [2.192, 0.21, 0.406], [7.42, 6.017, 5.102], [3.537, 8.339, 0.422], [0.246, 2.198, 2.31], [5.219, 4.56, 4.416], [7.416, 2.863, 4.776], [8.109, 1.524, 10.373], [2.566, 1.775, 3.148], [8.372, 3.895, 6.841], [5.998, 2.708, 7.3], [5.075, 7.7, 8.669], [5.905, 10.476, 9.187], [2.1, 8.285, 3.266], [2.889, 9.499, 5.323], [4.93, 0.84, 0.739], [9.461, 1.671, 7.659], [6.398, 11.016, 6.446], [10.204, 10.989, 0.837]], "Si": [[7.642, 10.642, 5.419], [9.36, 5.389, 9.207], [1.013, 1.372, 3.544], [3.512, 8.732, 4.027]]}}, "structure_relaxed_by_dft": {"cubic_cell_side_angstrom": 10.989, "positions_angstrom": {"Hf": [[4.236, 6.899, 6.522], [7.881, 3.285, 2.857], [0.026, 4.458, 2.466], [6.475, 9.108, 7.71], [0.164, 2.518, 8.381], [0.564, 10.759, 10.171], [1.735, 3.848, 5.804], [9.958, 8.152, 9.725], [0.662, 9.097, 4.472], [5.925, 5.859, 9.496], [6.608, 4.372, 6.0], [8.303, 6.617, 1.227], [4.22, 2.962, 3.629], [0.898, 6.885, 7.328], [3.215, 7.722, 9.628], [9.594, 1.887, 0.678], [2.131, 10.033, 7.265], [9.378, 2.639, 5.616], [5.663, 0.137, 2.57], [4.855, 1.398, 6.343], [5.141, 2.857, 0.516]], "Lu": [[2.311, 4.56, 9.929], [9.872, 10.526, 7.24], [3.949, 0.289, 9.849], [7.696, 2.93, 8.705], [2.094, 9.337, 1.417], [8.807, 9.99, 2.296], [2.081, 2.296, 1.045], [7.675, 10.303, 10.377], [9.185, 6.978, 4.398], [6.027, 6.413, 3.49]], "O": [[6.105, 3.825, 10.082], [0.597, 8.807, 10.89], [1.58, 6.493, 9.281], [0.903, 10.741, 3.215], [0.859, 0.534, 8.229], [3.636, 0.391, 7.528], [10.077, 6.403, 8.162], [4.253, 9.665, 2.975], [3.797, 3.649, 1.739], [9.577, 6.223, 10.562], [0.522, 1.924, 4.969], [7.111, 10.362, 3.885], [3.461, 2.792, 5.618], [1.877, 3.483, 8.124], [3.5, 2.528, 10.304], [2.735, 8.001, 7.437], [5.395, 5.47, 7.291], [1.471, 4.39, 3.908], [8.876, 8.537, 0.506], [10.894, 3.707, 6.622], [0.566, 10.311, 5.995], [9.602, 3.84, 3.952], [6.681, 6.685, 0.073], [0.329, 1.899, 10.394], [7.69, 7.652, 2.858], [9.827, 8.957, 3.831], [8.179, 9.323, 6.304], [8.479, 1.404, 2.306], [1.198, 4.291, 0.785], [2.369, 5.698, 6.407], [5.963, 2.418, 2.405], [9.86, 3.848, 9.317], [7.78, 5.255, 8.857], [8.896, 0.593, 5.384], [4.992, 1.172, 4.333], [0.272, 8.744, 8.044], [4.164, 7.245, 4.391], [3.989, 5.794, 10.092], [2.518, 9.754, 9.268], [7.123, 5.072, 2.212], [7.973, 8.487, 8.89], [9.299, 3.786, 1.34], [9.696, 10.243, 9.402], [10.013, 6.209, 2.546], [0.133, 7.36, 5.503], [5.548, 8.306, 6.172], [6.899, 10.228, 1.332], [2.19, 0.217, 0.402], [7.357, 6.026, 5.099], [3.605, 8.451, 0.368], [0.236, 2.191, 2.308], [5.192, 4.548, 4.419], [7.398, 2.849, 4.771], [8.082, 1.526, 10.364], [2.56, 1.746, 3.15], [8.356, 3.911, 6.818], [5.976, 2.71, 7.279], [5.065, 7.689, 8.636], [5.892, 10.453, 9.144], [2.082, 8.219, 3.254], [2.86, 9.454, 5.309], [4.894, 0.846, 0.751], [9.421, 1.666, 7.636], [6.388, 10.98, 6.435], [10.195, 10.954, 0.833]], "Si": [[7.61, 10.588, 5.39], [9.346, 5.372, 9.182], [1.001, 1.351, 3.537], [3.488, 8.681, 4.02]]}}, "run_times": ["melt and quench on the learned potential PET-MAD-S 1.6 (with VASP's single points, to correct its pressure), 6 runs (97 to 100 atoms): 8,935 to 11,709 s each on 4 vCPUs (AMD EPYC).", "r²SCAN+rVV10 relaxation in VASP, 6 runs (97 to 100 atoms): 1,129 to 4,322 s each on 16 vCPUs (AMD EPYC).", "r²SCAN response to a field in VASP, 4 runs (97 to 100 atoms): 2,068 to 3,582 s each on 16 vCPUs (AMD EPYC).", "r²SCAN+rVV10 force constants in VASP, 4 runs (97 to 100 atoms): 780 to 1,662 s each on 16 vCPUs (AMD EPYC).", "r²SCAN+rVV10 elastic constants in VASP, 6 runs (97 to 100 atoms): 1,964 to 4,833 s each on 16 vCPUs (AMD EPYC).", "HSE06 levels in VASP, 4 runs (97 to 100 atoms): 347 to 593 s each on 16 vCPUs (AMD EPYC, Intel Xeon).", "r²SCAN optical spectrum in VASP, 4 runs (97 to 100 atoms): 1,273 to 1,512 s each on 16 vCPUs (AMD EPYC)."]}